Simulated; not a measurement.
{"formula": "Na2Ca3Br6Cl2", "space_group": "R-3m", "property": "effective masses", "method": {"name": "r²SCAN+rVV10 without spin–orbit coupling or phonons, as the bare bands' conductivity masses, averaged over each edge's carriers at 300 K", "program": "The DFT code and BoltzTraP2 26.3.1", "known_error": "We have no test on bands as narrow as its holes', whose masses depend strongly on the functional, and whose real carriers often hop as small polarons, while in our tests the electrons' masses of 12 semiconductors were 8% off HSE06's."}, "notes": ["A carrier's mass is the harmonic mean over directions.", "The distance to the next band is the least at one k-point, among the states within 0.1 eV of the edge.", "Coordinates of k are in the reciprocal axes of the conventional cell.", "The remaining notes are on the crystal's structure and ground state.", "The gap of a halide in r²SCAN+rVV10 is typically 25 to 35% too narrow, by our tests."], "values": {"electron_mass_mₑ": 0.41, "electron_masses_by_direction_mₑ": {"in the ab plane": 0.4, "along c": 0.43}, "electron_density_of_states_mass_mₑ": 0.4, "effective_density_of_conduction_states_at_300_K_per_cm3": 6.3e+18, "conduction_bottom_at": "Γ", "distance_to_the_next_conduction_band_eV": 0.1, "hole_mass_mₑ": 3.7, "hole_masses_by_direction_mₑ": {"in the ab plane": 5.0, "along c": 2.4}, "hole_density_of_states_mass_mₑ": 7.6, "effective_density_of_valence_states_at_300_K_per_cm3": 5.3e+20, "valence_top_at": "zone-boundary point k = (0, 0.5, 1)", "distance_to_the_next_valence_band_eV": 0.0}, "structure": {"cell": {"a": 8.171, "c": 21.35}, "sites": [["Na", "6c", 0, 0, 0.3386], ["Ca", "9d", 0.5, 0, 0.5], ["Br", "18h", 0.1629, 0.8371, 0.2454], ["Cl", "6c", 0, 0, 0.1014]], "relaxed_in": "r²SCAN+rVV10", "starting_structure": "a calculated one, made by putting other elements into a structure from the Materials Project or the Crystallography Open Database and relaxing it with the learned potential PET-OMat"}, "ground_state": {"method": "r²SCAN+rVV10", "program": "dft", "energy_above_hull_meV_per_atom": 26, "magnetic_order": "none"}, "run_times": {"this_property": ["r²SCAN+rVV10 single point with band energies (13 atoms, 3×3×3 k-mesh, bands at 19 k-points): 20 s on 4 vCPUs (Intel Xeon).", "r²SCAN+rVV10 single point with band energies, 5 runs (13 atoms, 3×3×3 k-mesh): from 9 s (bands at 62 k-points) to 46 s (bands at 259 k-points) on 16 vCPUs (Intel Xeon), summing to 2.3 min.", "BoltzTraP2, band interpolation and Boltzmann transport (13 atoms, 9 bands, 437 irreducible k-points): 9 s on 4 vCPUs (AMD EPYC).", "Together these used 38 vCPU-minutes."]}}